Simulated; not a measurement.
{"property": "core-level binding energies and their shifts (XPS)", "surface": "bare Ge(100), with buckled dimers (p(2×2))", "species": "aniline (aniline), adsorbed whole. Its N is bonded to 1 Ge of the surface.", "structure_from": "r²SCAN+rVV10 in our DFT code relaxed it, after a search with a learned potential. It's the lowest structure found in which the adsorbate stays whole, and its reactions, which may lead lower, weren't searched for. In that functional it lies at -1.33 eV from the clean slab and the free adsorbate.", "series": ["Core levels after adsorption of ammonia and the primary amines, RNH2, on bare Ge(100), with buckled dimers (p(2×2)), changing the group R", "Core levels after adsorption of aniline on the bare (100) faces of group IV, changing the crystal", "Core levels after adsorption of aniline on Ge(100), changing how the surface is ended"], "slab": "The slab was cut from the bulk crystal, with 7 atomic layers and an H-capped back. The lowest 2 layers and their H are held. Here its cell has 56 Ge, 23 H, N and 6 C in all, on 1.28 nm², which makes 0.78 of the added species per nm². The p(2×2) buckling stands in for the real face's closely related c(4×2).", "definition": "A binding energy is the energy that takes one electron out of that atom's core shell, with the other electrons relaxed and the nuclei held, as in the main line of an X-ray photoelectron spectrum (XPS). It counts from the clean face's vacuum level, with the substrate's own lines held where they are on the clean face, as spectra are aligned in practice. A measured spectrum counts from the sample's Fermi level, and so lies several eV lower, so it's the distances between the lines here, the substrate's included, that compare with one. A shift is this line less the other, so that a positive one is a higher binding energy. Its initial-state part is the change in the depth of the shell's Kohn–Sham level without a hole, and its final-state part is the rest, which is negative where the hole is better screened. Satellites, multiplets and vibrations are left out.", "method": "Plane-wave PAW DFT in VASP 6.6.1, in r²SCAN, HSE06 and PBEsol, all on that one structure, with a cutoff of 450 eV, real-space projectors, Gaussian smearing of 0.05 eV, a shifted 2×2 mesh, and the Coulomb kernel cut off across the vacuum. The PAW files are Ge_d, H, N_GW and C. Each energy is the difference of two self-consistent total energies, with and without the hole (ΔSCF). The hole is spherical and has no spin, and the rest of the core is frozen. The runs have no spin. The electron leaves the slab. Our own classical correction turns the thin slab, with a hole in every cell, into a thick solid with one hole. It treats the hole as a charge in a layered dielectric (after Komsa and Pasquarello, Phys. Rev. Lett. 110, 095505, 2013), whose permittivity is the slab's own answer to a field in r²SCAN. With a hole the bands' fillings are held, with few or no empty bands, so VASP's warnings of too few bands and of their order are expected. The energy is minimised until a step gains under 3 meV, or for at most 16 steps (twice, if those still gain over 30), in PBEsol from the ground state's orbitals, and then in each other functional from the last one's. That aims at the state which grows out of the ground state, though where the hole pulls an empty level down, electrons can drift into it. Ge's 3d shell is in the valence, so a hole in its 3p shell stands in for one in 3d. HSE06 took one point of that mesh, plus r²SCAN's change from there to the whole mesh. Charges are Bader's, from critic2, and count the hole's own. They're only a rough guide to a shift, since a hole makes its atom's basin swell, and the border between two atoms of one element moves easily. So a species' gain of Bader electrons overstates what the hole draws from the slab, most of all where its atom is bonded to the surface. A bond here is a distance within about 0.4 Å of the sum of two covalent radii.", "scale": "The calculation gives only differences, so each functional is made to match one measured line of each element, which no shift depends on: N 1s at 405.52 eV in NH3 gas (as given by Jana and Herbert, 2023); C 1s at 290.84 eV in CH4 gas (as given by Wang and Chong, 2025); Ge 3d5/2 at 36.85 eV in GeH4 gas (our estimate from the unresolved doublet's 36.9 eV in Perry and Jolly, 1973, on a later calibration).", "known_errors": "Our lab check was on bare and ended faces of Si, Ge, diamond and SiC, small organic molecules on Si and Ge, and bare III–V faces. r²SCAN missed 31 measured shifts between two lines of one element in one sample by 0.12 eV on average, or 25% of their mean size (HSE06 by 0.12 eV and PBEsol by 0.14 eV), and by 0.6 at most, and had the right sign in 24 of the 25 of 0.2 eV or more. It missed 6 distances between lines of unlike elements by 0.17 eV on average, or 0.06% (HSE06 by 0.16 eV and PBEsol by 0.24 eV), and by 0.3 at most. In a change of those from one species or surface to another it missed by 0.23 eV, or 25% of the changes' mean size. That met our own marks. On the molecules by which we chose the PAW files, r²SCAN's shifts differed on average from those of all-electron PySCF, whose whole core relaxes, by 0.04 eV for N (1%; 8 molecules; 0.02 eV in the final-state part alone), 0.05 eV for C (1%; 10 molecules; 0.03 eV in the final-state part alone) and 0.04 eV for Ge (1%; 5 molecules; 0.10 eV in the final-state part alone). In tests on a few insulators and semiconductors, a line moved by 0.03 eV on average and 0.16 at most with the holes twice as far apart, at the same coverage (21 holes, in PBEsol); by 0.03 eV on average and 0.10 at most with a thicker slab (9 holes, in PBEsol); by 0.01 eV on average and 0.08 at most with a finer k-mesh (15 holes, in PBEsol); by 0.03 eV on average and 0.13 at most with a cutoff of 600 eV and exact projectors (9 holes, in r²SCAN). No shift of a surface species from a free molecule was checked against measurements, and such a one also has the error of the face's vacuum level. The lines are for this coverage, and include the field of the species in the other cells. In three PBEsol tests outside metals, a quarter of the coverage moved a line by 0.14 to 0.37 eV, or 14 to 27% of the species' change to the vacuum level. A line also depends on its structure: bonds 0.02 Å shorter moved one molecule's Hf 4f by 0.22 eV.", "substrate": {"about": "Its own lines are of a hole on one atom near the clean slab's middle, which is only 4 Å under its outermost atoms, moved by their initial-state shifts to the mean of that element's atoms there.", "binding_energy_eV": {"Ge 3d5/2": {"r²SCAN": 33.8, "HSE06": 33.82, "PBEsol": 33.82}}, "standard_deviation_of_those_atoms'_levels_in_r²SCAN_eV": {"Ge": 0.07}, "electronic_permittivity_in_the_slab's_middle_in_r²SCAN": 16.4, "change_of_the_vacuum_level_from_the_clean_face's_in_r²SCAN_eV": -0.77}, "lines": [{"line": "N 1s", "atom": "N1", "which_is": "N in aniline, bonded to 2 H and C, and to Ge of the surface", "atoms_like_it_with_itself": 1, "bond_lengths_ang": {"H": [1.02, 1.02], "C": [1.44], "surface Ge": [2.16]}, "height_over_the_clean_face's_outermost_heavy_atom_ang": 1.4, "binding_energy_eV": {"r²SCAN": 405.89, "HSE06": 405.89, "PBEsol": 405.77}, "shifts": [{"from": "free aniline's N bonded to 2 H and C", "eV": {"r²SCAN": 0.61, "HSE06": 0.61, "PBEsol": 0.46}, "initial-state_part_in_r²SCAN_eV": 2.93, "final-state_part_in_r²SCAN_eV": -2.32}], "in_r²SCAN": {"bader_charge_without_and_with_the_hole_e": [-1.29, -1.29], "species'_gain_of_bader_electrons_with_the_hole": 0.29, "correction_for_the_hole's_images_already_included_eV": 2.48}}, {"line": "C 1s", "atom": "C2", "which_is": "C in aniline, bonded to 2 C and N", "atoms_like_it_with_itself": 1, "bond_lengths_ang": {"C": [1.39, 1.39], "N": [1.44]}, "height_over_the_clean_face's_outermost_heavy_atom_ang": 1.6, "doubt": "Its energy was slow to settle, probably as electrons drifted into a level that the hole pulls down. So every functional's value may include some or all of that transfer, and a measured line may be split, or lie higher. ", "binding_energy_eV": {"r²SCAN": 291.14, "HSE06": 291.23, "PBEsol": 291.11}, "shifts": [{"from": "free aniline's C bonded to N and 2 C", "eV": {"r²SCAN": -0.19, "HSE06": -0.18, "PBEsol": -0.3}, "initial-state_part_in_r²SCAN_eV": 1.73, "final-state_part_in_r²SCAN_eV": -1.92}], "in_r²SCAN": {"bader_charge_without_and_with_the_hole_e": [0.14, -0.87], "species'_gain_of_bader_electrons_with_the_hole": 0.29, "correction_for_the_hole's_images_already_included_eV": 2.56}}, {"line": "C 1s", "atom": "C3", "which_is": "C in aniline, bonded to H and 2 C", "atoms_like_it_with_itself": 5, "bond_lengths_ang": {"H": [1.08], "C": [1.39, 1.39]}, "height_over_the_clean_face's_outermost_heavy_atom_ang": 2.0, "doubt": "Its energy was slow to settle, probably as electrons drifted into a level that the hole pulls down. So every functional's value may include some or all of that transfer, and a measured line may be split, or lie higher. ", "binding_energy_eV": {"r²SCAN": 289.95, "HSE06": 290.01, "PBEsol": 289.91}, "shifts": [{"from": "free aniline's C bonded to H and 2 C (the one at 290.07 eV in r²SCAN, 1.39 and 1.39 Å from its heavy neighbours)", "eV": {"r²SCAN": -0.13, "HSE06": -0.14, "PBEsol": -0.23}, "initial-state_part_in_r²SCAN_eV": 1.6, "final-state_part_in_r²SCAN_eV": -1.73}], "in_r²SCAN": {"bader_charge_without_and_with_the_hole_e": [-0.07, -1.25], "species'_gain_of_bader_electrons_with_the_hole": 0.24, "range_of_the_like_atoms'_initial-state_shifts_from_this_one_eV": [-0.13, 0.04], "correction_for_the_hole's_images_already_included_eV": 2.63}}, {"line": "Ge 3d5/2", "atom": "Ge4", "which_is": "surface Ge bonded to 3 Ge, and to N of the species", "atoms_like_it_with_itself": 1, "bond_lengths_ang": {"Ge": [2.46, 2.46, 2.57], "species N": [2.16]}, "height_over_the_clean_face's_outermost_heavy_atom_ang": -0.7, "binding_energy_eV": {"r²SCAN": 34.2, "HSE06": 34.28, "PBEsol": 34.18}, "shifts": [{"from": "the substrate's own line", "eV": {"r²SCAN": 0.41, "HSE06": 0.45, "PBEsol": 0.36}, "initial-state_part_in_r²SCAN_eV": 0.3, "final-state_part_in_r²SCAN_eV": 0.11}], "in_r²SCAN": {"bader_charge_without_and_with_the_hole_e": [0.22, 0.01], "correction_for_the_hole's_images_already_included_eV": 2.22}}], "agreement_of_the_functionals": {"shifts_whose_sign_they_agree_on": 4, "shifts_whose_sign_they_disagree_on": 0, "their_mean_span": "0.11 eV, or 34% of the shifts' mean size"}, "clean_face's_top_atoms'_binding_energies_in_r²SCAN_eV": ["Ge bonded to 3 Ge, 0.0 Å deep: 33.29", "Ge bonded to 4 Ge, 1.6 Å deep: 33.65", "Ge bonded to 3 Ge, 0.8 Å deep: 33.86"], "structure": {"about": "In Å, with z along the outward normal. The atoms with lines are numbered, and the rest of the species and the slab's nearest atoms follow.", "cell_ang": [[11.313, 0.0, 0.0], [0.0, 11.313, 0.0], [0.0, 0.0, 22.0]], "atoms": ["N1 0.00 0.00 0.00", "C2 -1.08 0.91 0.24", "C3 -3.42 1.29 0.64", "Ge4 0.43 -0.61 -2.03", "C -0.83 2.28 0.29", "C -1.88 3.15 0.54", "C -3.18 2.66 0.73", "C -2.37 0.41 0.39", "H -0.13 -0.88 0.49", "H 0.89 0.40 0.30", "H 0.18 2.65 0.16", "H -1.69 4.21 0.61", "H -3.99 3.34 0.95", "H -4.42 0.91 0.77", "H -2.55 -0.66 0.32", "Ge -1.64 -1.56 -2.97", "Ge 1.37 1.43 -3.00", "Ge 2.18 -2.37 -1.37", "Ge -3.84 3.65 -2.15", "Ge -2.66 -3.25 -1.40", "Ge 3.04 2.45 -1.41", "Ge -0.22 -2.82 -4.55", "Ge 2.63 0.02 -4.57", "Ge -5.52 5.33 -1.39"]}, "run_times": ["the ground state of a slab in VASP, in PBEsol and then r²SCAN, with its answer to a field (86 atoms): 1,071 s on 16 vCPUs (Intel Xeon).", "the ground state of a slab in VASP, in PBEsol and then r²SCAN and then HSE06 (86 atoms): 2,319 s on 16 vCPUs (AMD EPYC).", "a core hole of a slab in VASP, in PBEsol and then r²SCAN, 4 runs (86 atoms): 534 to 763 s each on 16 vCPUs (AMD EPYC, Intel Xeon).", "a core hole of a slab in VASP, in PBEsol and then r²SCAN and then HSE06, 4 runs (86 atoms): 1,502 to 2,444 s each on 16 vCPUs (AMD EPYC, Intel Xeon)."]}